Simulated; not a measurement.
{"formula": "La12Co6In", "space_group": "Im-3", "property": "magnetocrystalline anisotropy and orbital moments", "method": {"name": "r²SCAN with spin–orbit coupling, in the projected form, by second variation, summed by tetrahedra", "program": "dft", "known_error": "On 20 ferromagnetic metals in our tests, given their measured structures and orders, it had the measured easy direction for 16 and the anisotropy constant within a factor of two for 10, but another order can reverse its sign. r²SCAN has no unique form for spins that can tilt. On 60 random magnets with small cells, in the DFT code but with smearing, older PAW data and coarser k-meshes, the spin–orbit part in its multicollinear form, which we trust less, differed from the projected form's by a median of 21%, and had the other sign for 6. In the projected form, second variation came within 10% of self-consistent runs for 56 of the 58 of those that had both."}, "notes": ["In the calculated order, spins are parallel out to 2.26 Å, and opposed in 2/3 of the Co–Co pairs at 4.13 Å. The real crystal's pattern can be another.", "The anisotropy is for 0 K, and includes the dipolar energy. We haven't tested the orbital moments against measurements.", "The remaining notes are on the crystal's structure and ground state.", "r²SCAN puts the magnetic metals Cr, Fe and Co too low in energy beside many of their compounds, so one that has been made can seem unstable, most of all where that element is among its competing phases.", "r²SCAN can give a metal moments that are too large, or that the real one lacks, and can choose the wrong order."], "caution": "The crystal's structure or ground state is in some doubt; see the notes after the results.", "structure": {"cell": {"a": 10.198}, "sites": [["La", "24g", 0, 0.1913, 0.31], ["Co", "12e", 0.1106, 0, 0.5], ["In", "2a", 0, 0, 0]], "relaxed_in": "r²SCAN", "starting_structure": "a calculated one from the Materials Project"}, "values": {"anisotropy_constant_MJ_per_m3": 0.0079, "anisotropy_energy_meV_per_magnetic_atom": 0.0043, "easy_axis": "c", "hard_axis": "b", "direction_is_clear_of_the_k_point_error": false, "orbital_moments_μB": {"spins along c": {"La": -0.005, "Co": 0.045}, "spins along a": {"La": -0.003, "Co": 0.045}}}, "ground_state": {"method": "r²SCAN", "program": "dft", "energy_above_hull_meV_per_atom": 54, "magnetic_order": "ferrimagnetic", "kind_of_order_is_decided_in_this_method": false}, "notes_on_the_results": {"notes": ["Spin–orbit coupling is added to the collinear state by second variation. In r²SCAN the spin moments within atomic spheres are La 0.00 and −0.08; Co 0.97, 0.90 and −1.00 μB.", "The easiest direction comes out as c. Spins along a cost 0.0043 meV per magnetic atom more, and along b, the hardest, 0.0667. The barrier between the first two is K = 0.0079 MJ/m³, to within about 0.0343 from the k-points and how they are summed. K is too near its error, so which direction is easier isn't settled. The order has less symmetry than the crystal, and these directions are for one of its domains.", "In meV per magnetic atom, the energy along a less that along c is made of +0.042 from spin–orbit coupling in second variation with smearing, −0.038 from removing the smearing and +0.000 from the dipolar fields between the atoms (without a sample's shape). Half the change in each element's spin–orbit energy is La +0.016, Co +0.034, In −0.008. That splits what two elements cause together equally between them, and would add up to the first part if second order were exact. The shares leave out what removing the smearing adds, so they are at best a rough guide to which element causes the anisotropy.", "Orbital moments are means over a site's atoms, projected on orthogonalised (Löwdin) atomic orbitals, in second variation, and positive where parallel to the atom's spin.", "The dipolar part is summed over the spin density of the run without spin–orbit coupling. It leaves out each atom's field on itself, taking an atom to be all the points that lie nearest to it. With touching spheres as the atoms, it would be +0.0005 meV per magnetic atom, in place of +0.0001.", "In its projected form, r²SCAN sees the spin density only along the direction that is being tested, so a tilt of the spins away from that direction has no exchange field.", "The finest k-mesh has 1,000 points. The directions' energies are summed on it by tetrahedra, which have no smearing but converge more slowly with the k-mesh. The density, the spin and orbital moments and the elements' shares have a Gaussian smearing of 0.1 eV. The PAW data and the cutoff, of 561 eV, are the defaults of the DFT code.", "The remaining notes are on the crystal's structure and ground state.", "The magnetic order is undecided, since the lowest states are too close to rank with confidence.", "A non-collinear magnetic order, of which none was calculated, is likely to be lower."]}, "run_times": {"this_property": ["r²SCAN single point (19 atoms, 5×5×5 k-mesh, spin-polarised): 2.1 min on 8 vCPUs (Intel Xeon).", "NumPy and SciPy, dipolar sum over the spin density: 29 s on 8 vCPUs (Intel Xeon).", "r²SCAN single point with force-theorem magnetic anisotropy, continued from the converged state (19 atoms, 5×5×5 k-mesh, 10×10×10 k-mesh for the non-self-consistent bands, spin-polarised): 13 min on 8 vCPUs (Intel Xeon).", "Together these used 2.0 vCPU-hours."]}}